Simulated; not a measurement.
{"formula": "Cs3GaU3S8", "space_group": "R-3m", "property": "refractive index and optical absorption", "method": {"name": "r²SCAN+rVV10 by independent particles, moved to HSE06's gap, without excitons, local fields, phonons or spin–orbit coupling", "program": "dft", "known_error": "We have no test on magnets, and in our tests on 54 other crystals with direct gaps over 1.2 eV, it missed the refractive index measured below the gap by 3% on average."}, "notes": ["Spin–orbit coupling, which is left out, splits a partly filled f shell, and may change the gap and this spectrum markedly.", "The onsets share the error of HSE06's gap. We have no test on such magnets, and in our tests on four magnetic dioxides of actinides HSE06 missed the measured gap by 0.3 eV on average.", "Coordinates of k are in the reciprocal axes of the conventional cell.", "The remaining notes are on the crystal's structure and ground state.", "A partly filled 5f shell has several states in r²SCAN, and a calculation can end in one that is up to 0.1 eV per atom above the lowest, with another gap and another ranking of the magnetic orders.", "The ground state's moments on uranium are the spins alone, without the orbital moments that spin–orbit coupling brings. The real moments on uranium, and their order, may be quite different, or they may vanish.", "r²SCAN puts the filled 5f levels of uranium too high and the empty ones too low, so the real gap may be much wider than r²SCAN's.", "r²SCAN+rVV10 can choose the wrong magnetic order, or give one to a crystal that really has none."], "caution": "Some of these results are doubtful; see the notes after them.", "structure": {"cell": {"a": 8.231, "c": 23.752}, "sites": [["Cs", "9d", 0.5, 0, 0.5], ["Ga", "3a", 0, 0, 0], ["U", "9e", 0.5, 0, 0], ["S", "6c", 0, 0, 0.2721], ["S", "18h", 0.1566, 0.8434, 0.6079]], "relaxed_in": "r²SCAN+rVV10", "starting_structure": "a calculated one from the Alexandria database"}, "values": {"refractive_index_at_long_wavelengths": 2.59, "electronic_permittivity": 6.73, "refractive_index_at_589_nm": 1.89, "refractive_index_at_589_nm_by_polarisation": {"across c": 1.73, "along c": 2.26}, "birefringence_at_long_wavelengths": 0.639, "birefringence_at_589_nm": 0.525, "abbe_number": null, "onset_of_direct_absorption_at_1_per_μm_eV": 1.37, "onset_above_band_gap_eV": 0.09, "onset_of_direct_absorption_at_10_per_μm_eV": 1.41, "direct_absorption_at_589_nm_per_μm": 9.5, "efficiency_of_an_ideal_solar_cell_0.5_μm_thick_by_direct_absorption_percent": 30.7}, "ground_state": {"method": "r²SCAN+rVV10", "program": "dft", "energy_above_hull_meV_per_atom": 99, "magnetic_order": "ferromagnetic", "kind_of_order_is_decided_in_this_method": false}, "notes_on_the_results": {"notes": ["Every transition is moved up by 0.76 eV, which makes the least direct gap 1.37 eV, as in HSE06. The band gap in HSE06 is 1.28 eV, and without a phonon or the flip of a spin nothing is absorbed between the two.", "The transition across r²SCAN+rVV10's least direct gap, at a point near k = (0.25, 0.37, 1), is forbidden or nearly so: its Kane energy 2|p|²/m is under 0.01 eV. The first transition at that point whose mean Kane energy is 1 eV or more lies 2.85 eV higher. But absorption is strong just above that gap, so the transition across the least direct gap doesn't describe the edge.", "Some polarisation reaches 1 per μm at 1.37 eV, and at 2.06 eV all of them do, a spread of 0.69 eV. By axis, it is first reached at 1.37 eV across c and 2.06 eV along c.", "Up to 8 eV, the mean ε₂, smoothed by 0.1 eV, has peaks of 8.7 at 1.5 eV, 6.3 at 4.8 eV and 5.1 at 7.4 eV.", "Light of 589 nm lies above the direct gap, so the index there is the real part of a complex one, which we haven't tested and which can change fast with the wavelength. The mean index rises by 0.0289 from 656 to 486 nm, for an Abbe number of 30.5, which doesn't count, since the crystal absorbs at or near those wavelengths.", "Sunlight (AM1.5G) offers 36.3 mA/cm² above the band gap of 1.28 eV, of which a film 500 nm thick on a mirror, with no reflection at its front, absorbs 33.9 by direct transitions. With only the radiative loss of a perfect absorber with that gap, a film's efficiency would be 30.7%. That is as uncertain as the absorption near the edge.", "The shift exceeds the gap that it corrects, so the strength of the absorption near the edge is uncertain. Where that absorption is strong, the index is uncertain too, even at long wavelengths. In a magnet one shift for all transitions is crude, and those within an ion's own shell, which colour many such crystals, are missing. With uranium, spin–orbit coupling could lower the edge by anything from almost nothing to about 1.2 eV, and no value from this spectrum is corrected for that. If p, d or f levels of uranium form a band edge, spin–orbit coupling mixes them, which can brighten a weak or forbidden transition, though not one that parity forbids, and can shrink the spread between polarisations. r²SCAN+rVV10 misplaces the f levels of uranium, so the transitions from or to them are unreliable.", "The remaining notes are on the crystal's structure and ground state.", "The magnetic order is undecided, since the lowest states are too close to rank with confidence."]}, "run_times": {"this_property": ["HSE06 single point with band energies, 2 runs (15 atoms, 16 k-points, bands at 7 k-points, spin-polarised): 8.2 to 9.8 min each on 16 vCPUs (Intel Xeon).", "PBEsol+U single point, 2 runs (15 atoms, 9 k-points, spin-polarised): 26 to 69 s each on 4 vCPUs (Intel Xeon).", "PBEsol+U search for the lowest filling of the orbitals (15 atoms, 9 k-points, spin-polarised, light settings): 7.1 min on 4 vCPUs (Intel Xeon).", "r²SCAN+rVV10 single point with independent-particle optics, 2 runs (15 atoms, 98 k-points, spin-polarised): 75 s (1 k-point for the optics, 61 empty bands) and 6.3 min (117 empty bands, k·p interpolation between the k-points) on 16 vCPUs (Intel Xeon).", "Together these used 7.4 vCPU-hours."]}}